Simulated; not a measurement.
{"formula": "Ti2AuAl3", "space_group": "R-3m", "property": "optical response and colour of a metal", "method": {"name": "r²SCAN", "program": "dft", "known_error": "In our tests on 21 metals, its reflectance near 633 nm missed the measured one by 4 percentage points in the median, but by 19 to 28 in copper, TiN and AuAl₂, and in an earlier test by 38 in VN."}, "notes": ["The spectrum is that of independent particles, without local fields or spin–orbit coupling. The free electrons' damping isn't calculated, but taken as 0.1 eV. The transitions between bands are smeared by 0.1 eV, and their lifetimes, which would smooth peaks and dips, are left out.", "A reflectance is a flat surface's at normal incidence, and the colour is that of its mirror reflection in daylight. They and ε are means over polarisations. The film is free-standing and has that mean ε, and the sunlight is AM1.5G. The sphere is far smaller than the wavelength, and a value for a range is a mean over photon energy.", "These are the figures of the magnetic order that is given, and can change much with that order. The plasma energy and colour can be far off if the moments are false.", "The lowest plasmon is taken as the first energy at which ε₁ rises through zero with an ε₂ under 2, or under 5 if that zero is sharp. The strongest peak of energy loss can lie far higher. Over 8 eV ε₁ often grazes zero, so the plasmon can be many eV wide, and another zero could have counted. Its energy hasn't been tested against measurement.", "The remaining notes are on the crystal's structure and ground state.", "r²SCAN can give a metal moments that are too large, or that the real one lacks, and can choose the wrong order."], "caution": "The crystal's structure or ground state is in some doubt; see the notes after the results.", "values": {"unscreened_plasma_energy_of_free_electrons_eV": 3.67, "least_unscreened_plasma_energy_over_polarisations_eV": 3.56, "polarisation_of_plasmon_and_onset": "none, as they are those of the mean ε", "lowest_plasmon_eV": 16.82, "interband_onset_eV": null, "reflectance_percent": {"450 nm": 43, "550 nm": 52, "633 nm": 55, "650 nm": 54}, "permittivity_at_633_nm": {"ε1": 0.07, "ε2": 21}, "interband_ε2": {"0.5 eV": 54, "0.75 eV": 40, "1 eV": 31, "1.25 eV": 26, "1.5 eV": 23, "2 eV": 21, "3 eV": 11, "5 eV": 17}, "colour_CIELAB": {"L*": 77, "a*": 0, "b*": 9, "C*": 9}, "sunlight_absorbed_by_an_opaque_piece_percent": 45, "daylight_through_a_10_nm_film_percent": 27, "width_of_hyperbolic_range_eV": 0.0, "absorption_of_a_small_sphere_in_water_um2_per_um3": {"400 to 700 nm": 17, "700 to 1350 nm": 5.7}, "mean_interband_ε2_from_800_to_2500_nm": 33}, "structure": {"cell": {"a": 5.195, "c": 12.407}, "sites": [["Ti", "6c", 0, 0, 0.3786], ["Au", "3a", 0, 0, 0], ["Al", "9d", 0.5, 0, 0.5]], "relaxed_in": "r²SCAN", "starting_structure": "a guess, made by putting other elements into another crystal's structure, and relaxing or resizing it with learned potentials"}, "ground_state": {"method": "r²SCAN", "program": "dft", "energy_above_hull_meV_per_atom": 18, "magnetic_order": "ferromagnetic", "kind_of_order_is_decided_in_this_method": false}, "notes_on_the_results": {"notes": ["The free electrons' plasma energy is 3.67 eV (3.6 across c and 3.9 along c). The mean ε₁ first rises through zero at 1.30 eV, but with an ε₂ of 26 that is too damped to count as a plasmon. The lowest zero that is sharp, or has little loss, is the plasmon at 16.82 eV.", "Up to 8 eV, the mean ε₂ of the transitions between bands has a local peak of 17 at 4.8 eV. It is already over 1 at 0.3 eV, the lowest energy that is looked at, so no onset is given. A clear window, in which it stays under 1 just above the plasmon, is looked for only where the plasmon lies under 5 eV.", "At 633 nm, by axis, ε is −0.66 + 20i across c and 1.5 + 23i along c.", "The absorption of a small sphere of it in water has no strong, clear peak between 0.5 and 5 eV. The sphere's plasmon needs ε₁ near −3.5 and a small ε₂.", "From 0.93 eV to 1.38 eV, ε₁ is negative for one polarisation and positive for another, and that is the widest of several such stretches. But to count as hyperbolic it has to be larger in size than ε₂ in both, and no such range is 0.05 eV wide. Within that stretch it comes nearest at 1.22 eV, where ε is −2.3 + 26i across c and 2.7 + 30i along c.", "The remaining notes are on the crystal's structure and ground state.", "Another structure of this formula, one from Alexandria in space group P6_3/mmc, lies 18 meV per atom below the crystal.", "The magnetic order is undecided, since the lowest states are too close to rank with confidence."]}, "run_times": {"this_property": ["r²SCAN single point with independent-particle optics (6 atoms, 1,024 k-points, 67 bands, k·p interpolation between the k-points, spin-polarised): 91 s on 4 vCPUs (AMD EPYC)."]}}